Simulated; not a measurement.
{"formula": "La2ZnPtO6", "space_group": "R-3", "property": "band gap under pressure", "method": {"name": "r²SCAN, from cells of slightly less and more volume with the shape and atoms relaxed, at 0 K", "program": "dft", "known_error": "In our tests of r²SCAN on nine mostly stiff crystals without moments, the gap's dE/d ln V was on average 1.0 eV from the measured one and its dE/dP 7 meV per GPa, though a soft crystal's error per GPa can be many times that."}, "notes": ["The slopes leave out spin–orbit coupling, which can change them.", "The remaining notes are on the crystal's structure and ground state.", "The gap of an oxide of Zn, Cd, In or tetravalent Sn in r²SCAN is often half the real one."], "values": {"gap_slope_with_pressure_meV_per_GPa": 20.9, "gap_slope_with_log_volume_eV": -3.56, "least_direct_gap_slope_with_log_volume_eV": -3.56, "hydrostatic_bulk_modulus_GPa": 170}, "structure": {"cell": {"a": 5.708, "c": 13.307}, "sites": [["La", "6c", 0, 0, 0.2507], ["Zn", "3a", 0, 0, 0], ["Pt", "3b", 0, 0, 0.5], ["O", "18f", 0.0047, 0.4204, 0.2497]], "relaxed_in": "r²SCAN", "starting_structure": "a calculated one, made by putting other elements into a structure from the Materials Project or the Crystallography Open Database and relaxing it with the learned potential PET-OMat"}, "ground_state": {"method": "r²SCAN", "program": "dft", "energy_above_hull_meV_per_atom": 12, "band_gap_eV": 2.2, "band_gap_with_spin_orbit_eV": 2.19, "magnetic_order": "none"}, "notes_on_the_results": {"notes": ["With 2% less and more volume (steps of 0.02 in ln V), and the shape and atoms relaxed, the pressure changes by +3.57 and −3.24 GPa, which is a bulk modulus of 170 GPa. Each 1% of volume changes a by 0.28% and c by 0.44%.", "The r²SCAN gap changes by +72 meV when squeezed and by −70 meV when stretched, so dE/d ln V is −3.56 eV and dE/dP is 20.9 meV per GPa.", "The gap stays direct, so the least direct gap has nearly the same slope.", "The remaining notes are on the crystal's structure and ground state.", "The crystal lies 12 meV per atom above another structure of this formula, one built by analogy with a form of Pr₂ZnPtO₆, in space group P2_1/c."]}, "run_times": {"this_property": ["r²SCAN relaxation in a fixed cell, 5 runs (10 atoms, 7×7×7 k-mesh): from 5 s (1 step) to 11 s (4 steps) on 16 vCPUs (AMD EPYC), summing to 43 s.", "r²SCAN single point with band energies, 3 runs (10 atoms, bands at 47 k-points): from 8 s (80 k-points) to 9 s (4×4×4 k-mesh) on 4 vCPUs (AMD EPYC), summing to 25 s.", "Together these used 13 vCPU-minutes."]}}